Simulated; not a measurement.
{"formula": "ZnS", "space_group": "P6_3mc", "property": "the gap and the moments in a hybrid functional", "method": {"name": "a hybrid functional, starting from the crystal as relaxed in r²SCAN", "program": "dft", "settings": {"hybrid": "r2SCANh"}, "run_in": "r²SCANh", "as_run": ["The DFT code calculated the crystal as relaxed in r²SCAN, with no atom moved, in r²SCANh, which has 10% exact exchange at every range, with the rest of exchange and correlation from r²SCAN."], "in_general": "Bands and any moments are made self-consistent in the hybrid from the ground state's magnetic order, with atoms held and without spin–orbit coupling. The less a crystal screens, the more exact exchange it needs. In our tests against 125 nonmagnetic solids' measured gaps, HSE06 was mostly nearer where PBE0 gave under 5 eV, which averaged 0.5 too wide. PBE0 was nearer above. Beyond 6.5 eV both fell short. The DFT code gives the levels and the moments, and our own scripts find the band edges among them."}, "notes": ["The DFT code calculated the crystal as relaxed in r²SCAN, with no atom moved, in r²SCANh, which has 10% exact exchange at every range, with the rest of exchange and correlation from r²SCAN."], "structure": {"cell": {"a": 3.806, "c": 6.245}, "sites": [["Zn", "2b", "1/3", "2/3", 0], ["S", "2b", "1/3", "2/3", 0.3743]], "relaxed_in": "r²SCAN", "starting_structure": "a measured one from the Crystallography Open Database"}, "values": {"band_gap_by_r²SCANh_in_eV": 3.45}, "notes_on_the_results": {"notes": ["Band gap (r²SCANh): 3.45 eV, direct, at Γ. r²SCAN's own gap is 2.78 eV, and direct."]}, "run_times": {"this_calculation": ["r²SCANh single point (4 atoms, 144 k-points): 12 s on 16 vCPUs (Intel Xeon)."]}}